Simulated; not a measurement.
{"material": "Ge/Al₀.₁₈₇₅Ga₀.₈₁₂₅As₀.₇₅P₀.₂₅ on Ge(110)", "family": "junctions between semiconductors of different families", "design": {"substrate": "Ge", "face": "110", "first": "Ge", "second": "Al0.1875Ga0.8125As0.75P0.25"}, "junction": "Ge/Al₀.₁₈₇₅Ga₀.₈₁₂₅As₀.₇₅P₀.₂₅ on Ge(110)", "substrate": "Ge", "face": "110", "method": "VASP. Each layer is strained to the substrate's lattice and relaxed in r²SCAN+rVV10. Its band edges are HSE06's, plus the shift that spin–orbit coupling gives the valence edge in r²SCAN. A superlattice of the two, relaxed in r²SCAN, lines them up. An alloy's conduction edge is the centre of its lowest unfolded valley. Its valence edge comes from the centre of its cell's three top levels, split again by the standard three-band formula, with its parents' calculated splitting under this strain and the cell's own strength of spin–orbit coupling.", "check_against_measurements": {"summary": "Against 14 measured junctions between families, the barrier for holes missed by 0.38 eV on average and by up to 0.75. Ten have germanium or its tin alloy as one side, six of them from one laboratory, and all ten steps came out too large in size. Only two join a III–V to a II–VI, and both came out about 0.2 eV too small. The other two, with silicon and copper chloride, came out 0.6 eV too small, and silicon-rich layers were left out of these rules after that was seen. Ten were measured on (001), where the offset depends on the interface's make-up, and all were calculated on (110). Barriers for electrons missed by 0.34 on average, their changes were no better than predicting none, and the gaps weren't scored.", "properties": {"barrier for holes": {"bar": "missed, with values 0.38 eV off on average against a bar of 0.34, though its error in a change is 0.17 where predicting no change has 0.49", "least_change_taken_as_resolved": "0.65 eV"}}, "failed": {"barrier for electrons": "an error in a change of 0.34 eV, against a bar of 0.17 and 0.33 for predicting no change"}}, "limits": "The atoms are at rest and the interfaces abrupt. Each layer is taken as coherent and uniform, whether or not it could be grown so. This method's gaps are mostly too small, by up to about 0.3 eV in cubic III–V compounds, 0.5 in cubic II–VI ones and 0.9 in ZnO, so it can close a narrow gap that is really open. Real interfaces between families mix and dope each other, which is left out. Against the centre of the top levels in cells of 256 atoms, in r²SCAN without spin–orbit coupling, an alloy's valence edge was mostly within 0.04 eV, but up to 0.12 too low in alloys of very unlike anions, whose highest, partly localised level lay up to 0.18 above it. The small cell also mixes the valleys, so the conduction edge can lie 0.3 eV above the cell's lowest level, and is then uncertain by about 0.1.", "definition": "A barrier is the step in energy that a carrier meets in passing from the first layer into the second, as the mean of the superlattice's two interfaces. For electrons it is the second layer's conduction edge less the first's, and for holes the first layer's valence edge less the second's.", "barriers_eV": {"HSE06": {"electrons": 0.204, "holes": 0.745}, "HSE06 with spin–orbit coupling": {"electrons": 0.204, "holes": 0.777}}, "alignment_as_calculated": "of type I, with both carriers in the first layer, though its smaller barrier is near enough to zero for the method's error to change the type", "first_layer": {"material": "Ge", "cell": "four atoms", "unstrained_a_by_Vegards_law_A": 5.65, "mean_strain_in_plane_percent": 0.0, "strain_along_growth_axis_percent": -0.0, "mean_tensile_stress_in_plane_GPa": -0.1, "mean_bond_lengths_A": {"Ge–Ge": 2.447}, "band_gap_eV": {"HSE06": 0.812, "HSE06 with spin–orbit coupling": 0.716}, "HSE06_valleys_above_conduction_edge_eV": {"L": [-0.0, -0.0, 0.0, 0.0], "Γ": [0.09], "Δ": [0.24, 0.24, 0.24], "X": [0.44, 0.44, 0.44]}, "r2SCAN_splitting_of_top_two_valence_bands_eV": 0.0, "structure_before_relaxing": {"cell_A": [[3.995, 0.0, 0.0], [0.0, 5.65, 0.0], [0.0, 0.0, 3.995]], "symbols": ["Ge", "Ge", "Ge", "Ge"], "positions_A": [[0.0, 0.0, 0.999], [0.0, 1.412, 2.996], [1.998, 2.825, 2.996], [1.998, 4.238, 0.999]]}, "structure_after_relaxing": {"cell_A": [[3.995, 0.0, 0.0], [0.0, 5.65, 0.0], [0.0, 0.0, 3.995]], "symbols": ["Ge", "Ge", "Ge", "Ge"], "positions_A": [[0.0, 0.0, 0.999], [0.0, 1.412, 2.996], [1.998, 2.825, 2.996], [1.998, 4.238, 0.999]]}}, "second_layer": {"material": "Al0.1875Ga0.8125As0.75P0.25", "cell": "one special quasirandom structure of 32 atoms", "unstrained_a_by_Vegards_law_A": 5.6, "mean_strain_in_plane_percent": 0.89, "strain_along_growth_axis_percent": -0.46, "mean_tensile_stress_in_plane_GPa": 1.5, "mean_bond_lengths_A": {"Al–As": 2.452, "Al–P": 2.386, "Ga–As": 2.452, "Ga–P": 2.389}, "band_gap_eV": {"HSE06": 1.76, "HSE06 with spin–orbit coupling": 1.697}, "HSE06_valleys_above_conduction_edge_eV": {"Γ": [0.0], "L": [0.14, 0.14, 0.25, 0.27], "Δ": [0.26, 0.26, 0.27], "X": [0.26, 0.26, 0.26]}, "splitting_of_top_two_valence_bands_from_its_parents_under_this_strain_eV": 0.072, "small_cells_own_highest_level_above_the_valence_edge_eV": 0.006, "structure_before_relaxing": {"cell_A": [[7.99, 0.0, 0.0], [0.0, 11.3, 0.0], [0.0, 0.0, 7.877]], "symbols": ["Ga", "As", "Al", "As", "Ga", "P", "Al", "P", "Ga", "As", "Al", "As", "Ga", "P", "Ga", "As", "Ga", "As", "Ga", "As", "Ga", "As", "Ga", "As", "Ga", "As", "Ga", "As", "Ga", "P", "Ga", "As"], "positions_A": [[0.0, 0.0, 0.985], [0.0, 1.412, 2.954], [1.998, 2.825, 2.954], [1.998, 4.238, 0.985], [0.0, 0.0, 4.923], [0.0, 1.412, 6.893], [1.998, 2.825, 6.893], [1.998, 4.238, 4.923], [0.0, 5.65, 0.985], [0.0, 7.062, 2.954], [1.998, 8.475, 2.954], [1.998, 9.888, 0.985], [0.0, 5.65, 4.923], [0.0, 7.062, 6.893], [1.998, 8.475, 6.893], [1.998, 9.888, 4.923], [3.995, 0.0, 0.985], [3.995, 1.412, 2.954], [5.993, 2.825, 2.954], [5.993, 4.238, 0.985], [3.995, 0.0, 4.923], [3.995, 1.412, 6.893], [5.993, 2.825, 6.893], [5.993, 4.238, 4.923], [3.995, 5.65, 0.985], [3.995, 7.062, 2.954], [5.993, 8.475, 2.954], [5.993, 9.888, 0.985], [3.995, 5.65, 4.923], [3.995, 7.062, 6.893], [5.993, 8.475, 6.893], [5.993, 9.888, 4.923]]}, "structure_after_relaxing": {"cell_A": [[7.99, 0.0, 0.0], [0.0, 11.3, 0.0], [0.0, 0.0, 7.883]], "symbols": ["Ga", "As", "Al", "As", "Ga", "P", "Al", "P", "Ga", "As", "Al", "As", "Ga", "P", "Ga", "As", "Ga", "As", "Ga", "As", "Ga", "As", "Ga", "As", "Ga", "As", "Ga", "As", "Ga", "P", "Ga", "As"], "positions_A": [[0.004, 0.029, 0.934], [0.011, 1.429, 2.962], [1.995, 2.886, 3.004], [1.991, 4.25, 0.965], [-0.003, 0.021, 4.977], [0.008, 1.428, 6.89], [1.951, 2.827, 6.854], [1.989, 4.258, 4.952], [0.002, 5.68, 0.94], [0.007, 7.055, 2.964], [1.992, 8.479, 2.956], [1.99, 9.881, 0.963], [0.039, 5.647, 4.974], [0.007, 7.055, 6.891], [1.998, 8.4, 6.897], [1.989, 9.881, 4.948], [3.992, -0.007, 0.975], [3.984, 1.429, 2.964], [5.994, 2.838, 2.958], [6.0, 4.252, 0.962], [3.999, -0.017, 4.938], [3.987, 1.435, 6.891], [6.038, 2.783, 6.895], [6.0, 4.253, 4.95], [3.994, 5.671, 0.932], [3.989, 7.054, 2.964], [5.999, 8.469, 2.962], [6.001, 9.877, 0.961], [3.956, 5.637, 4.981], [3.988, 7.055, 6.891], [5.993, 8.387, 6.89], [6.001, 9.878, 4.95]]}}, "superlattice_before_relaxing": {"cell_A": [[7.99, 0.0, 0.0], [0.0, 11.3, 0.0], [0.0, 0.0, 31.747]], "symbols": ["Ge", "Ge", "Ge", "Ge", "Ge", "Ge", "Ge", "Ge", "Ge", "Ge", "Ge", "Ge", "Ge", "Ge", "Ge", "Ge", "Ge", "Ge", "Ge", "Ge", "Ge", "Ge", "Ge", "Ge", "Ge", "Ge", "Ge", "Ge", "Ge", "Ge", "Ge", "Ge", "Ge", "Ge", "Ge", "Ge", "Ge", "Ge", "Ge", "Ge", "Ge", "Ge", "Ge", "Ge", "Ge", "Ge", "Ge", "Ge", "Ge", "Ge", "Ge", "Ge", "Ge", "Ge", "Ge", "Ge", "Ge", "Ge", "Ge", "Ge", "Ge", "Ge", "Ge", "Ge", "Ga", "As", "Al", "As", "Ga", "P", "Al", "P", "Ga", "As", "Al", "As", "Ga", "P", "Ga", "As", "Ga", "As", "Ga", "As", "Ga", "As", "Ga", "As", "Ga", "As", "Ga", "As", "Ga", "P", "Ga", "As", "Ga", "As", "Al", "As", "Ga", "P", "Al", "P", "Ga", "As", "Al", "As", "Ga", "P", "Ga", "As", "Ga", "As", "Ga", "As", "Ga", "As", "Ga", "As", "Ga", "As", "Ga", "As", "Ga", "P", "Ga", "As"], "positions_A": [[7.99, 0.0, 0.999], [7.99, 1.412, 2.996], [1.998, 2.825, 2.996], [1.998, 4.238, 0.999], [7.99, 0.0, 4.994], [7.99, 1.412, 6.992], [1.998, 2.825, 6.992], [1.998, 4.238, 4.994], [7.99, 0.0, 8.989], [7.99, 1.412, 10.987], [1.998, 2.825, 10.987], [1.998, 4.238, 8.989], [7.99, 0.0, 12.984], [7.99, 1.412, 14.982], [1.998, 2.825, 14.982], [1.998, 4.238, 12.984], [7.99, 5.65, 0.999], [7.99, 7.062, 2.996], [1.998, 8.475, 2.996], [1.998, 9.888, 0.999], [7.99, 5.65, 4.994], [7.99, 7.062, 6.992], [1.998, 8.475, 6.992], [1.998, 9.888, 4.994], [7.99, 5.65, 8.989], [7.99, 7.062, 10.987], [1.998, 8.475, 10.987], [1.998, 9.888, 8.989], [7.99, 5.65, 12.984], [7.99, 7.062, 14.982], [1.998, 8.475, 14.982], [1.998, 9.888, 12.984], [3.995, 0.0, 0.999], [3.995, 1.412, 2.996], [5.993, 2.825, 2.996], [5.993, 4.238, 0.999], [3.995, 0.0, 4.994], [3.995, 1.412, 6.992], [5.993, 2.825, 6.992], [5.993, 4.238, 4.994], [3.995, 0.0, 8.989], [3.995, 1.412, 10.987], [5.993, 2.825, 10.987], [5.993, 4.238, 8.989], [3.995, 0.0, 12.984], [3.995, 1.412, 14.982], [5.993, 2.825, 14.982], [5.993, 4.238, 12.984], [3.995, 5.65, 0.999], [3.995, 7.062, 2.996], [5.993, 8.475, 2.996], [5.993, 9.888, 0.999], [3.995, 5.65, 4.994], [3.995, 7.062, 6.992], [5.993, 8.475, 6.992], [5.993, 9.888, 4.994], [3.995, 5.65, 8.989], [3.995, 7.062, 10.987], [5.993, 8.475, 10.987], [5.993, 9.888, 8.989], [3.995, 5.65, 12.984], [3.995, 7.062, 14.982], [5.993, 8.475, 14.982], [5.993, 9.888, 12.984], [0.004, 0.029, 16.914], [0.011, 1.429, 18.943], [1.995, 2.886, 18.985], [1.991, 4.25, 16.946], [7.987, 0.021, 20.958], [0.008, 1.428, 22.871], [1.951, 2.827, 22.835], [1.989, 4.258, 20.932], [0.002, 5.68, 16.92], [0.007, 7.055, 18.944], [1.992, 8.479, 18.936], [1.99, 9.881, 16.944], [0.039, 5.647, 20.955], [0.007, 7.055, 22.872], [1.998, 8.4, 22.878], [1.989, 9.881, 20.928], [3.992, 11.293, 16.955], [3.984, 1.429, 18.944], [5.994, 2.838, 18.938], [6.0, 4.252, 16.942], [3.999, 11.283, 20.919], [3.987, 1.435, 22.872], [6.038, 2.783, 22.876], [6.0, 4.253, 20.931], [3.994, 5.671, 16.913], [3.989, 7.054, 18.944], [5.999, 8.469, 18.942], [6.001, 9.877, 16.941], [3.956, 5.637, 20.961], [3.988, 7.055, 22.871], [5.993, 8.387, 22.871], [6.001, 9.878, 20.93], [0.004, 0.029, 24.798], [0.011, 1.429, 26.826], [1.995, 2.886, 26.868], [1.991, 4.25, 24.829], [7.987, 0.021, 28.841], [0.008, 1.428, 30.754], [1.951, 2.827, 30.718], [1.989, 4.258, 28.816], [0.002, 5.68, 24.804], [0.007, 7.055, 26.828], [1.992, 8.479, 26.82], [1.99, 9.881, 24.827], [0.039, 5.647, 28.838], [0.007, 7.055, 30.755], [1.998, 8.4, 30.761], [1.989, 9.881, 28.812], [3.992, 11.293, 24.839], [3.984, 1.429, 26.828], [5.994, 2.838, 26.822], [6.0, 4.252, 24.826], [3.999, 11.283, 28.802], [3.987, 1.435, 30.755], [6.038, 2.783, 30.759], [6.0, 4.253, 28.814], [3.994, 5.671, 24.796], [3.989, 7.054, 26.828], [5.999, 8.469, 26.826], [6.001, 9.877, 24.825], [3.956, 5.637, 28.845], [3.988, 7.055, 30.755], [5.993, 8.387, 30.754], [6.001, 9.878, 28.814]]}, "superlattice_after_relaxing": {"cell_A": [[7.99, 0.0, 0.0], [0.0, 11.3, 0.0], [0.0, 0.0, 31.747]], "symbols": ["Ge", "Ge", "Ge", "Ge", "Ge", "Ge", "Ge", "Ge", "Ge", "Ge", "Ge", "Ge", "Ge", "Ge", "Ge", "Ge", "Ge", "Ge", "Ge", "Ge", "Ge", "Ge", "Ge", "Ge", "Ge", "Ge", "Ge", "Ge", "Ge", "Ge", "Ge", "Ge", "Ge", "Ge", "Ge", "Ge", "Ge", "Ge", "Ge", "Ge", "Ge", "Ge", "Ge", "Ge", "Ge", "Ge", "Ge", "Ge", "Ge", "Ge", "Ge", "Ge", "Ge", "Ge", "Ge", "Ge", "Ge", "Ge", "Ge", "Ge", "Ge", "Ge", "Ge", "Ge", "Ga", "As", "Al", "As", "Ga", "P", "Al", "P", "Ga", "As", "Al", "As", "Ga", "P", "Ga", "As", "Ga", "As", "Ga", "As", "Ga", "As", "Ga", "As", "Ga", "As", "Ga", "As", "Ga", "P", "Ga", "As", "Ga", "As", "Al", "As", "Ga", "P", "Al", "P", "Ga", "As", "Al", "As", "Ga", "P", "Ga", "As", "Ga", "As", "Ga", "As", "Ga", "As", "Ga", "As", "Ga", "As", "Ga", "As", "Ga", "P", "Ga", "As"], "positions_A": [[7.994, 0.033, 0.968], [7.992, 1.501, 2.947], [1.999, 2.922, 2.967], [1.988, 4.267, 0.926], [7.992, 0.083, 4.955], [7.992, 1.493, 6.961], [1.998, 2.907, 6.981], [1.999, 4.313, 4.977], [7.991, 0.081, 8.963], [7.991, 1.494, 10.962], [1.998, 2.909, 10.983], [1.998, 4.319, 8.981], [7.991, 0.093, 12.963], [7.988, 1.445, 14.997], [1.999, 2.852, 14.943], [1.998, 4.33, 12.984], [7.996, 5.7, 0.992], [7.989, 7.158, 2.967], [1.995, 8.568, 2.997], [1.993, 9.892, 0.952], [7.99, 5.726, 4.958], [7.991, 7.139, 6.961], [1.998, 8.554, 6.984], [2.0, 9.97, 4.992], [7.991, 5.732, 8.964], [7.991, 7.143, 10.962], [1.998, 8.556, 10.979], [1.998, 9.967, 8.981], [7.99, 5.744, 12.964], [7.988, 7.098, 14.996], [1.997, 8.506, 14.93], [1.998, 9.979, 12.973], [3.993, -0.001, 1.019], [3.995, 1.497, 2.966], [5.993, 2.919, 2.981], [6.003, 4.275, 0.951], [3.995, 0.086, 4.971], [3.995, 1.494, 6.972], [5.993, 2.905, 6.984], [5.993, 4.313, 4.985], [3.995, 0.08, 8.968], [3.995, 1.495, 10.962], [5.993, 2.907, 10.979], [5.994, 4.318, 8.98], [3.995, 0.093, 12.96], [3.998, 1.443, 14.992], [5.991, 2.855, 14.93], [5.993, 4.331, 12.975], [3.99, 5.683, 0.976], [3.998, 7.155, 2.95], [5.997, 8.574, 2.992], [5.999, 9.891, 0.939], [3.996, 5.73, 4.952], [3.996, 7.14, 6.958], [5.994, 8.554, 6.983], [5.992, 9.972, 4.991], [3.996, 5.732, 8.962], [3.995, 7.143, 10.961], [5.993, 8.556, 10.981], [5.993, 9.967, 8.981], [3.996, 5.744, 12.965], [3.997, 7.098, 14.998], [5.993, 8.512, 14.938], [5.993, 9.981, 12.977], [0.001, -0.006, 16.952], [0.012, 1.351, 18.999], [1.996, 2.793, 19.018], [1.999, 4.198, 16.998], [7.987, -0.058, 20.997], [0.009, 1.353, 22.903], [1.952, 2.749, 22.851], [1.988, 4.182, 20.952], [0.0, 5.629, 16.937], [0.01, 6.97, 18.982], [1.994, 8.39, 18.947], [1.998, 9.854, 16.98], [0.04, 5.572, 20.99], [0.006, 6.98, 22.902], [1.997, 8.323, 22.891], [1.987, 9.802, 20.936], [3.994, 11.29, 16.94], [3.981, 1.349, 18.98], [5.993, 2.744, 18.959], [5.991, 4.198, 16.98], [3.998, 11.201, 20.946], [3.987, 1.359, 22.894], [6.04, 2.707, 22.887], [5.999, 4.179, 20.941], [3.995, 5.633, 16.944], [3.985, 6.97, 18.998], [5.996, 8.372, 18.959], [5.993, 9.852, 16.996], [3.953, 5.558, 21.003], [3.987, 6.979, 22.904], [5.992, 8.31, 22.885], [6.002, 9.798, 20.941], [0.003, -0.048, 24.822], [0.009, 1.355, 26.847], [1.994, 2.805, 26.865], [1.991, 4.175, 24.837], [7.984, -0.068, 28.853], [0.003, 1.366, 30.749], [1.945, 2.775, 30.718], [1.989, 4.177, 28.8], [0.001, 5.603, 24.829], [0.008, 6.982, 26.851], [1.992, 8.403, 26.828], [1.989, 9.806, 24.838], [0.039, 5.56, 28.854], [0.008, 6.997, 30.759], [1.997, 8.358, 30.806], [1.988, 9.799, 28.818], [3.991, 11.217, 24.857], [3.984, 1.354, 26.847], [5.994, 2.763, 26.827], [5.999, 4.178, 24.835], [3.999, 11.193, 28.815], [3.993, 1.385, 30.75], [6.047, 2.752, 30.801], [5.999, 4.17, 28.815], [3.994, 5.595, 24.823], [3.988, 6.981, 26.851], [5.999, 8.391, 26.832], [5.999, 9.802, 24.835], [3.954, 5.551, 28.86], [3.986, 6.995, 30.755], [5.992, 8.341, 30.795], [6.0, 9.791, 28.818]]}, "run_times": ["r²SCAN+rVV10 relaxation of a strained layer in VASP, 2 runs (4 to 32 atoms): 65 to 1,025 s each on 16 vCPUs (AMD EPYC, Intel Xeon).", "r²SCAN and HSE06 levels of a strained layer in VASP, 2 runs (4 to 32 atoms): 246 to 1,621 s each on 16 vCPUs (AMD EPYC, Intel Xeon).", "r²SCAN levels of a strained layer, without and with spin–orbit coupling, in VASP, 2 runs (4 to 32 atoms): 62 to 671 s each on 16 vCPUs (AMD EPYC, Intel Xeon).", "r²SCAN relaxation of the superlattice in VASP (128 atoms): 1,893 s on 60 vCPUs (AMD EPYC)."]}